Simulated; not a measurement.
{"material": "amorphous Ge₂₀Si₁₆Sb₇Se₅₇", "family": "infrared chalcogenide glasses", "design": {"base": "Se", "second": "Sb", "second_percent": 7, "third": "Si", "third_percent": 16, "fourth": "Ge", "fourth_percent": 20}, "nominal_atomic_percent": {"Ge": 20.0, "Sb": 7.0, "Se": 57.0, "Si": 16.0}, "method": "A learned potential (a NEP) cooled 6 melts of about 100 atoms (starting temperature 1200 K) at 0.7 K/ps, under 0.3 GPa, and another, PET-MAD, annealed them. r²SCAN+rVV10 then relaxed each glass's atoms and volume at 0 K. The melts were cooled under a load, which was chosen to bring six trial glasses near their measured densities. So fast a quench leaves more disorder than a real glass has, and the composition may really crystallise or unmix. VASP then calculated the cells in r²SCAN+rVV10 at one k-point, without spin. A cell counts as relaxed if no force is over 0.15 eV/Å. A learned potential proposes how the ions follow a strain or a field, and directions in which it slides are pinned. That can leave one cell's modulus a fifth too high. The moduli are Voigt's averages, an upper bound. Neighbours are counted within 0.4 Å of the sum of their covalent radii but not across four-membered rings, and their means are over the atoms. The mean bond length averages each kind of bond's median. The formation energy is from the elements' crystals and molecules, whose runs had their own cutoff and k-meshes, with no correction. The electrons' responses are plain r²SCAN's. The spectrum is of independent electrons on a finer mesh, with the empty bands raised by HSE06's shift. Tauc's line is fitted where α is 100,000 to 400,000 per cm. The index is at 1550 nm, from that spectrum alone. The index leaves out the defects' absorption, below the Tauc gap or under 0.25 eV in r²SCAN. A nearly gapless cell's index can be a fifth from the others'.", "check_against_measurements": {"summary": "Against measurements on chalcogenide films and glasses, this method's mean error, and its root-mean-square error in a change, were: density 3% low and 4% (32 cases, and 1 with no value); Young's modulus 14% low and 20% (32 cases); index 7% high and 11% (18 cases); dielectric constant κ 4% high and 24% (8 cases, and 2 with no value); Tauc gap 22% low and 29% (27 cases). Over amorphous materials of all sorts, they were 1% high and 2% for 50 bond lengths, and 1% high and 13% for 53 coordination numbers. Between like materials the Tauc gap did no better than predicting no change. There were too few cases to judge dielectric constant κ. No formation energy or thermal conductivity was compared.", "properties": {"density": {"bar": "met", "least_change_taken_as_resolved": "10%"}, "Young's modulus": {"bar": "missed, with an error in a change of 20%, against a bar of 13% and 44% for predicting no change", "least_change_taken_as_resolved": "22%"}, "refractive index": {"bar": "missed, with an error in a change of 11%, against a bar of 3.5% and 22% for predicting no change", "least_change_taken_as_resolved": "13%"}, "mean bond length": {"bar": "missed, with an error in a change of 2.7% among films, against a bar of 2% and 22% for predicting no change", "least_change_taken_as_resolved": "4%"}, "mean coordination number": {"bar": "missed, with an error in a change of 13% (15% among films), against a bar of 10% and 69% for predicting no change", "least_change_taken_as_resolved": "17%"}}, "failed": {"Tauc gap, between like materials": "an error in a change of 29%, against a bar of 9% and 24% for predicting no change"}}, "remarks": ["Tauc's line is fitted to the cells' mean r²SCAN spectrum of independent electrons, raised by that much, where α is 100,000 to 400,000 cm⁻¹."], "density_g_per_cm3": {"mean": 4.198, "standard_error": 0.038, "cells": 6}, "youngs_modulus_gpa": {"mean": 20.651, "standard_error": 0.736, "cells": 6}, "refractive_index": {"mean": 2.752, "standard_error": 0.035, "cells": 4}, "static_dielectric_constant": {"mean": 12.376, "standard_error": 1.054, "cells": 3}, "tauc_gap_ev": {"mean": 1.458, "standard_error": 0.076, "cells": 4}, "mean_coordination": {"mean": 2.773, "standard_error": 0.013, "cells": 6}, "mean_bond_length_angstrom": {"mean": 2.43, "standard_error": 0.005, "cells": 6}, "formation_energy_ev_per_atom": {"mean": -0.248, "standard_error": 0.003, "cells": 6}, "reuss_lower_bound_on_youngs_modulus_gpa": 18.651, "neighbours": {"Ge": {"Ge": {"number": 0.683, "median_distance_angstrom": 2.562}, "Sb": {"number": 0.275, "median_distance_angstrom": 2.737}, "Se": {"number": 2.475, "median_distance_angstrom": 2.484}, "Si": {"number": 0.025, "median_distance_angstrom": 2.475}}, "Sb": {"Ge": {"number": 0.786, "median_distance_angstrom": 2.737}, "Sb": {"number": 0.571, "median_distance_angstrom": 2.9}, "Se": {"number": 1.667, "median_distance_angstrom": 2.646}, "Si": {"number": 0.024, "median_distance_angstrom": 2.637}}, "Se": {"Ge": {"number": 0.868, "median_distance_angstrom": 2.484}, "Sb": {"number": 0.205, "median_distance_angstrom": 2.646}, "Si": {"number": 1.082, "median_distance_angstrom": 2.29}}, "Si": {"Ge": {"number": 0.031, "median_distance_angstrom": 2.475}, "Se": {"number": 3.854, "median_distance_angstrom": 2.29}, "Si": {"number": 0.104, "median_distance_angstrom": 2.348}}}, "spectrum": {"note": "Near and below the gap it includes the defect states that so fast a quench leaves.", "photon_energy_ev": [0.5, 1.0, 1.5, 2.0, 2.5, 3.0, 3.5, 4.0, 4.5], "epsilon_2": [1.523, 0.272, 0.695, 1.814, 3.498, 5.519, 7.017, 8.171, 8.679]}, "notes_on_the_results": {"remarks": ["Cell 3 gave no response to a field. Its gap in r²SCAN is under 0.25 eV, which is too narrow for a finite field.", "HSE06's highest filled and lowest empty levels at Γ, which may be a defect's, lie 1.50, 1.06, 0.19, 1.28 eV apart in the cells. It puts the six levels on each side of the gap 0.42 eV further apart, on average, than r²SCAN does.", "The cells' own indices are 2.677, 2.812, 2.708, 2.809, and those cells' mean density is 4.171 g/cm³."]}, "run_times": ["melt and quench on a learned NEP in LAMMPS, and an anneal on PET-MAD-S 1.6, 6 runs (98 to 102 atoms): 782 to 942 s each on 4 vCPUs (AMD EPYC, Intel Xeon).", "r²SCAN+rVV10 relaxation in VASP, 6 runs (98 to 102 atoms): 578 to 3,974 s each on 16 vCPUs (AMD EPYC).", "r²SCAN response to a field in VASP, 3 runs (98 to 102 atoms): 1,705 to 3,744 s each on 16 vCPUs (AMD EPYC).", "r²SCAN+rVV10 force constants in VASP, 3 runs (98 to 102 atoms): 400 to 627 s each on 16 vCPUs (AMD EPYC, Intel Xeon).", "r²SCAN+rVV10 elastic constants in VASP, 6 runs (98 to 102 atoms): 632 to 1,407 s each on 16 vCPUs (AMD EPYC, Intel Xeon).", "HSE06 levels in VASP, 4 runs (98 to 102 atoms): 163 to 560 s each on 16 vCPUs (AMD EPYC, Intel Xeon).", "r²SCAN optical spectrum in VASP, 4 runs (98 to 102 atoms): 405 to 842 s each on 16 vCPUs (AMD EPYC, Intel Xeon).", "r²SCAN response to a field in VASP, with no result: 181 s on 16 vCPUs (AMD EPYC)."]}